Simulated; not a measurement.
{"formula": "VW2MnB4", "space_group": "Pmm2", "property": "relaxed structure and formation energy", "method": {"name": "r²SCAN", "program": "our DFT code", "known_error": "On magnetic metals in our tests, it missed measured formation enthalpies by 0.08 eV per atom and volumes by 2% on average. Its competing phases and elements may have used any of our builds. Put on one zero, their energies agreed within 0.13 meV per atom in nine of ten, but about one magnetic run in fifty ended in another state."}, "notes": ["A learned potential took the relaxation's first steps, and DFT finished it. No distortion of lower symmetry was looked for, except any that an order of spins or orbitals brings, so the crystal may be unstable against one.", "The values with spin–orbit coupling rest on a further run, with no atom moved and the spins started along c. All the others leave it out. In our tests on six compounds, our DFT code and VASP differed by 0.01 eV per atom on average in the coupling's effect on the formation energy.", "The hull is built from a list of measured and predicted phases of these elements, in the same method. Most of those were relaxed by a learned potential and then loosely by DFT, which in a few left the potential's cell as it was.", "In our tests the cohesive energies of 22 transition metals missed by 0.4 eV per atom on average, and a compound carries its elements' errors in proportion.", "The states at the Fermi level are averaged over about 0.1 eV.", "A label such as W1 counts that element's sites, in the structure's order.", "Our list of phases has no other structure of this formula, so none was compared.", "r²SCAN can give a metal moments that are too large, or that the real one lacks, and can choose the wrong order."], "values": {"formation_energy_eV_per_atom": -0.551, "energy_above_hull_meV_per_atom": 18, "cohesive_energy_eV_per_atom": 6.63, "band_gap_eV": 0.0, "states_at_fermi_level_per_eV_per_atom": 0.33, "unenhanced_sommerfeld_coefficient_mJ_per_K2_per_mol_of_atoms": 0.78, "density_g_per_cm3": 11.15, "volume_Å3_per_atom": 9.62, "magnetic_order": "ferromagnetic", "kind_of_order_is_decided_in_this_method": true, "net_moment_μB_per_formula_unit": 2.68, "formation_energy_with_spin_orbit_eV_per_atom": -0.538, "band_gap_with_spin_orbit_eV": 0.0, "states_at_fermi_level_with_spin_orbit_per_eV_per_atom": 0.33, "dimensions_of_bonding": 3, "is_polar": true, "nearest_neighbours_Å": {"B–B": 1.82, "Mn–B": 2.22, "V–B": 2.26, "W–B": 2.28}, "neighbours": {"V": "7 B (4 at 2.26, 2 at 2.28 and 1 at 2.43 Å), 2 Mn at 2.70 Å, 4 W at 2.76 Å and 4 V (2 at 3.02 and 2 at 3.11 Å)", "W1": "7 B (4 at 2.28, 1 at 2.32 and 2 at 2.35 Å), 4 Mn at 2.79 Å and 6 W (2 at 2.91, 2 at 3.02 and 2 at 3.11 Å)", "W2": "7 B (4 at 2.29, 1 at 2.35 and 2 at 2.37 Å), 4 V at 2.76 Å and 6 W (2 at 2.91, 2 at 3.02 and 2 at 3.11 Å)", "Mn": "7 B (2 at 2.22, 4 at 2.24 and 1 at 2.44 Å), 2 V at 2.70 Å, 4 W at 2.79 Å and 4 Mn (2 at 3.02 and 2 at 3.11 Å)", "B1": "2 B at 1.85 Å (110° apart), 6 W (4 at 2.29 and 2 at 2.35 Å) and 1 V at 2.43 Å", "B2": "2 B at 1.82 Å (112° apart), 4 Mn at 2.24 Å, 2 V at 2.28 Å and 1 W at 2.32 Å", "B3": "2 B at 1.85 Å (110° apart), 6 W (4 at 2.28 and 2 at 2.37 Å) and 1 Mn at 2.44 Å", "B4": "2 B at 1.82 Å (112° apart), 2 Mn at 2.22 Å, 4 V at 2.26 Å and 1 W at 2.35 Å"}, "lowest_mixture_of_other_formulas": [{"formula": "VWB2", "space_group": "Amm2", "share_of_atoms": 0.333, "formation_energy_eV_per_atom": -0.699, "structure_is_by_analogy": true}, {"formula": "VMn2B4", "space_group": "Immm", "share_of_atoms": 0.292, "formation_energy_eV_per_atom": -0.628, "structure_is_by_analogy": true}, {"formula": "W2MnB2", "space_group": "P4/mbm", "share_of_atoms": 0.208, "formation_energy_eV_per_atom": -0.431, "structure_is_from": "the Materials Project"}, {"formula": "WB", "space_group": "I4_1/amd", "share_of_atoms": 0.167, "formation_energy_eV_per_atom": -0.379, "structure_is_from": "the Materials Project"}], "energy_above_that_mixture_meV_per_atom": 18}, "structure": {"cell": {"a": 3.025, "b": 3.112, "c": 8.174}, "sites": [["V", "1a", 0, 0, 0], ["W", "1b", 0, 0.5, 0.4871], ["W", "1d", 0.5, 0.5, 0.7913], ["Mn", "1c", 0.5, 0, 0.2735], ["B", "1a", 0, 0, 0.7023], ["B", "1b", 0, 0.5, 0.2031], ["B", "1c", 0.5, 0, 0.5721], ["B", "1d", 0.5, 0.5, 0.0794]], "relaxed_in": "r²SCAN", "before_relaxation": {"source": "a calculated one, made by putting other elements into a structure from the Materials Project or the Crystallography Open Database and relaxing it with the learned potential PET-OMat", "space_group": "Pmm2", "cell": {"a": 3.033, "b": 3.118, "c": 8.203}, "sites": [["V", "1a", 0, 0, 0], ["W", "1b", 0, 0.5, 0.4849], ["W", "1d", 0.5, 0.5, 0.7908], ["Mn", "1c", 0.5, 0, 0.2717], ["B", "1a", 0, 0, 0.7009], ["B", "1b", 0, 0.5, 0.2027], ["B", "1c", 0.5, 0, 0.5707], ["B", "1d", 0.5, 0.5, 0.0825]]}}, "notes_on_the_results": {"notes": ["The formation energy is relative to bcc V, bcc W, antiferromagnetic δ-Mn (lower in r²SCAN than its usual form) and α-rhombohedral B."]}, "run_times": {"relaxation_and_ground_state": ["The learned potential PET-OMat, first guess at the structure, which DFT may not use (8 atoms): 9 s on 4 vCPUs (AMD EPYC).", "Our DFT code, r²SCAN single point, 9 runs (8 atoms): from 10 s (120 k-points, spin-polarised) to 25 s (560 k-points, spin-polarised, light settings) on 4 vCPUs (AMD EPYC), summing to 2.9 min.", "Our DFT code, r²SCAN single point, 16 runs (spin-polarised): from 7 s (16 atoms, 243 k-points, light settings) to 33 s (32 atoms, 160 k-points, light settings) on 16 vCPUs (AMD EPYC), summing to 4.5 min.", "Our DFT code, r²SCAN relaxation, 5 runs (spin-polarised): from 15 s (8 atoms, 486 k-points, 6 steps) to 52 s (32 atoms, 144 k-points, 5 steps) on 16 vCPUs (AMD EPYC), summing to 2.5 min.", "Our DFT code, r²SCAN single point with band energies (8 atoms, 1,152 k-points, bands at 478 k-points, spin-polarised): 23 s on 16 vCPUs (AMD EPYC).", "Our DFT code, r²SCAN single point with density of states (8 atoms, 324 k-points, 2,592-point k-mesh for the density of states, spin-polarised): 14 s on 16 vCPUs (AMD EPYC).", "Our DFT code, r²SCAN+SOC single point with density of states (8 atoms, 324 k-points, 2,592-point k-mesh for the density of states): 45 s on 16 vCPUs (AMD EPYC).", "Together these used 2.4 vCPU-hours."]}}